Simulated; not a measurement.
{"formula": "Ga2O3", "space_group": "C2/m", "property": "the elastic constants, and the bulk, shear and Young's moduli, in a hybrid", "method": {"name": "small strains in a hybrid, starting from the crystal as relaxed in PBE0", "program": "dft", "run_in": "PBE0", "as_run": ["The DFT code strained the relaxed crystal in PBE0. Its stresses are corrected for a coarse k-mesh by runs of r²SCAN."], "in_general": "The crystal is strained slightly along each independent direction, in the hybrid that relaxed it and its own magnetic order. Each cell's atoms are relaxed on a coarse k-mesh, and r²SCAN's change of stress on a fine one corrects for that, except in a magnetic or correlated insulator, or where a strain nearly closes r²SCAN's gap. The moduli are Hill's means at 0 K. The DFT code relaxes the crystal and each strained cell's atoms, and gives the stresses. Our own scripts combine them and fit the constants."}, "notes": ["The DFT code strained the relaxed crystal in PBE0. Its stresses are corrected for a coarse k-mesh by runs of r²SCAN."], "values": {"bulk_modulus_in_GPa": 183, "shear_modulus_in_GPa": 80, "Young's_modulus_in_GPa": 209}, "structure": {"cell": {"a": 12.273, "b": 3.041, "c": 5.807, "beta": 103.82}, "sites": [["Ga", "4i", 0.0902, 0, 0.2944], ["Ga", "4i", 0.3414, 0, 0.1853], ["O", "4i", 0.1629, 0, 0.6093], ["O", "4i", 0.1737, 0, 0.0644], ["O", "4i", 0.4961, 0, 0.757]], "relaxed_in": "PBE0", "starting_structure": "a measured one from the Crystallography Open Database"}, "notes_on_the_results": {"notes": ["Elastic constants in GPa (atoms relaxed under strains of about 1%, x along a and y in the plane of a and b): C₁₁ = 247, C₁₂ = 128, C₁₃ = 135, C₂₂ = 358, C₂₃ = 81.6, C₃₃ = 359, C₄₄ = 51.7, C₅₅ = 75.5, C₆₆ = 99.7, C₁₅ = −18.6, C₂₅ = 13.9, C₃₅ = 8.4, C₄₆ = 18.2.", "A polycrystal, by Hill's mean: bulk modulus 183 GPa, shear modulus 79.9 GPa, Young's modulus 209 GPa, Poisson's ratio 0.31.", "Held at the hybrid's lattice and not its own, and with its atoms relaxed, r²SCAN gives a bulk modulus of 181 GPa and a shear modulus of 79.4 GPa."]}, "run_times": {"this_calculation": ["r²SCAN relaxation in a fixed cell for the elastic constants, 9 runs (10 atoms, 200 k-points): from 8 s (5 steps) to 26 s (6 steps) on 16 vCPUs (AMD EPYC), summing to 2.3 min.", "PBE0 relaxation in a fixed cell for the elastic constants, 8 runs (10 atoms, 36 k-points): from 23 s (3 steps) to 1.8 min (5 steps) on 16 vCPUs, summing to 7.4 min.", "r²SCAN single point for the elastic constants, 16 runs (10 atoms): from 2 s (36 k-points) to 8 s (200 k-points) on 4 vCPUs (AMD EPYC), summing to 72 s.", "Together these used 2.7 vCPU-hours."]}}